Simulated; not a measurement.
{"formula": "LaRuCuGa2", "space_group": "P4/nmm", "property": "relaxed structure and formation energy", "method": {"name": "r²SCAN", "program": "dft", "known_error": "On alloys and other crystals with few anions or none in our tests, it missed measured formation enthalpies by 0.05 eV per atom and volumes by 1.5% on average. Its competing phases and elements may have used any of our builds. Put on one zero, their energies agreed within 0.13 meV per atom in nine of ten, but about one magnetic run in fifty ended in another state."}, "notes": ["A learned potential took the relaxation's first steps, and DFT finished it. No distortion of lower symmetry was looked for, except any that an order of spins or orbitals brings, so the crystal may be unstable against one.", "The hull is built from a list of measured and predicted phases of these elements, in the same method. Most of those were relaxed by a learned potential and then loosely by DFT, which in a few left the potential's cell as it was.", "In our tests the cohesive energies of 22 transition metals missed by 0.4 eV per atom on average, and a compound carries its elements' errors in proportion.", "The states at the Fermi level are averaged over about 0.1 eV.", "A label such as Ga1 counts that element's sites, in the structure's order.", "The formation energy is relative to double hcp La, hcp Ru, fcc Cu and α-Ga.", "Our list of phases has no other structure of this formula, so none was compared."], "values": {"formation_energy_eV_per_atom": -0.481, "energy_above_hull_meV_per_atom": 33, "cohesive_energy_eV_per_atom": 4.44, "band_gap_eV": 0.0, "states_at_fermi_level_per_eV_per_atom": 0.57, "unenhanced_sommerfeld_coefficient_mJ_per_K2_per_mol_of_atoms": 1.35, "density_g_per_cm3": 7.87, "volume_Å3_per_atom": 18.69, "magnetic_order": "none", "dimensions_of_bonding": 3, "is_polar": false, "nearest_neighbours_Å": {"Cu–Ga": 2.49, "Ru–Ga": 2.49, "La–Ru": 3.12}, "neighbours": {"La": "4 Ru at 3.12 Å, 9 Ga (4 at 3.27, 1 at 3.40 and 4 at 3.43 Å) and 4 Cu at 3.42 Å", "Ru": "4 Ga at 2.49 Å, 4 Ru at 3.10 Å and 4 La at 3.12 Å", "Cu": "5 Ga at 2.49 Å and 4 La at 3.42 Å", "Ga1": "4 Cu at 2.49 Å, 4 Ga at 3.10 Å and 4 La at 3.43 Å", "Ga2": "1 Cu at 2.49 Å, 4 Ru at 2.49 Å and 5 La (4 at 3.27 and 1 at 3.40 Å)"}, "shortest_distances_of_other_pairs_Å": {"Cu–Cu": 3.91}, "lowest_mixture_of_other_formulas": [{"formula": "LaRuGa2", "space_group": "Pnma", "share_of_atoms": 0.8, "formation_energy_eV_per_atom": -0.643, "structure_is_from": "OQMD"}, {"formula": "Cu", "share_of_atoms": 0.2}], "energy_above_that_mixture_meV_per_atom": 33}, "structure": {"origin_choice": 2, "cell": {"a": 4.385, "c": 9.718}, "sites": [["La", "2c", 0.25, 0.25, 0.2286], ["Ru", "2a", 0.75, 0.25, 0], ["Cu", "2c", 0.25, 0.25, 0.6225], ["Ga", "2b", 0.75, 0.25, 0.5], ["Ga", "2c", 0.25, 0.25, 0.8786]], "relaxed_in": "r²SCAN", "before_relaxation": {"source": "a calculated one from the Open Quantum Materials Database", "space_group": "P4/nmm", "origin_choice": 2, "cell": {"a": 4.372, "c": 9.898}, "sites": [["La", "2c", 0.25, 0.25, 0.2312], ["Ru", "2a", 0.75, 0.25, 0], ["Cu", "2c", 0.25, 0.25, 0.6261], ["Ga", "2b", 0.75, 0.25, 0.5], ["Ga", "2c", 0.25, 0.25, 0.8758]]}}, "notes_on_the_results": {"notes": ["No lower state came from starting with parallel or opposed spins."]}, "run_times": {"relaxation_and_ground_state": ["The learned potential PET-MAD, first guess at the structure, which DFT may not use (10 atoms): 12 s on 4 vCPUs (AMD EPYC).", "r²SCAN single point, 12 runs (10 atoms): from 9 s (192 k-points, light settings) to 35 s (192 k-points, spin-polarised, light settings) on 4 vCPUs (AMD EPYC), summing to 3.8 min.", "r²SCAN single point, 5 runs (20 atoms, spin-polarised, light settings): from 14 s (98 k-points) to 22 s (96 k-points) on 16 vCPUs (AMD EPYC), summing to 90 s.", "r²SCAN relaxation (10 atoms, 196 k-points, 6 steps): 27 s on 4 vCPUs (AMD EPYC).", "r²SCAN single point with band energies (10 atoms, 256 k-points, bands at 126 k-points): 12 s on 16 vCPUs (AMD EPYC).", "Together these used 45 vCPU-minutes."]}}